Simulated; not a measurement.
{"formula": "Y2Ir2Zn", "space_group": "C2/c", "property": "electric field gradients and quadrupole couplings", "method": {"name": "r²SCAN", "program": "dft", "known_error": "These runs use's own PAW data, which differ from the ground state's."}, "notes": ["The gradients are for atoms at rest. Vzz is the tensor's principal value of largest size. A coupling is the size of eQVzz/h, for the isotope's tabulated quadrupole moment Q (Stone, IAEA, INDC(NDS)-0833, 2021).", "Spin–orbit coupling is left out, which can move the gradients at and beside Ir. In our tests it moved some heavy elements' by next to nothing, and Bi's in Bi₂Se₃ by over half."], "caution": "Some of these results are doubtful; see the notes after them.", "structure": {"cell": {"a": 9.998, "b": 5.395, "c": 7.802, "beta": 106.23}, "sites": [["Y", "8f", 0.1445, 0.1526, 0.1464], ["Ir", "8f", 0.1377, 0.3483, 0.5148], ["Zn", "4e", 0, 0.6339, 0.25]], "relaxed_in": "r²SCAN", "starting_structure": "a calculated one from the Alexandria database"}, "values": {"sites": {"Y": {"Vzz_1e21_V_per_m2": 8.38, "asymmetry": 0.68}, "Ir": {"Vzz_1e21_V_per_m2": -33.7, "asymmetry": 0.53, "Vzz_axis": "towards a neighbouring Ir", "isotope": "191Ir", "quadrupole_coupling_size_MHz": 665, "highest_NQR_line_MHz": 348}, "Zn": {"Vzz_1e21_V_per_m2": -8.24, "asymmetry": 0.32, "isotope": "67Zn", "quadrupole_coupling_size_MHz": 24.3, "highest_NQR_line_MHz": 7.15}}}, "ground_state": {"method": "r²SCAN", "program": "dft", "energy_above_hull_meV_per_atom": 23, "magnetic_order": "none"}, "notes_on_the_results": {"notes": ["By Löwdin's projections in the DFT code, Ir's d orbitals hold 8.23 electrons, and dxy + dx²−y² − (dxz + dyz)/2 − dz² is +0.19, with z along the axis of Vzz. These counts move charge from anions to cations, so they compare only between sites with like neighbours, and to about 0.03 electron. A positive imbalance makes Vzz more positive, but uneven p orbitals, which aren't counted, often outweigh it.", "The gradient at Ir is less sure than the known error says.", "At Y and Zn, a coarser mesh of k-points may change the gradient by up to a quarter, or by 0.04 × 10²¹ V/m² where it is small.", "The remaining notes are on the crystal's structure and ground state.", "The crystal lies 23 meV per atom above another structure of this formula, one from OQMD in space group Immm."]}, "run_times": {"this_property": ["r²SCAN single point with electric field gradients (10 atoms, 1,920 k-points): 2.5 min on 16 vCPUs (Intel Xeon).", "r²SCAN single point with electric field gradients on a coarser k-mesh as a check (10 atoms, 1,008 k-points): 1.9 min on 4 vCPUs (Intel Xeon).", "r²SCAN single point (10 atoms, 486 k-points): 19 s on 16 vCPUs (AMD EPYC).", "Together these used 52 vCPU-minutes."]}}